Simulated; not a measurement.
{"formula": "AsO2", "space_group": "P2_1/m", "property": "refractive index and optical absorption", "method": {"name": "r²SCAN+rVV10 by independent particles, moved to HSE06's gap, without excitons, local fields, phonons or spin–orbit coupling", "program": "dft", "known_error": "In our tests on 54 crystals with direct gaps over 1.2 eV, it missed the refractive index measured below the gap by 3% on average, while Abbe numbers were about a quarter too high, and absorption near the edge was often only half the measured."}, "notes": ["Local fields would lower the index and the absorption most for light polarised perpendicular to its layers. In our tests on four layered semiconductors, that index less the one within the layers was 0.2 to 0.6 too high, so a large birefringence may be half the real one, and a small one many times too small or of the wrong sign.", "Coordinates of k are in the reciprocal axes of the conventional cell.", "The remaining notes are on the crystal's structure and ground state.", "The gap in r²SCAN+rVV10 is typically 20 to 30% too narrow, by our tests."], "structure": {"cell": {"a": 4.611, "b": 6.761, "c": 5.31, "beta": 91.56}, "sites": [["As", "2e", 0.208, 0.25, 0.21], ["As", "2e", 0.7121, 0.25, 0.6156], ["O", "2e", 0.3454, 0.25, 0.5373], ["O", "2e", 0.8387, 0.25, 0.3121], ["O", "4f", 0.2058, 0.5519, 0.2124]], "relaxed_in": "r²SCAN+rVV10", "starting_structure": "a calculated one from the Alexandria database"}, "values": {"refractive_index_at_long_wavelengths": 1.93, "electronic_permittivity": 3.71, "refractive_index_at_589_nm": 1.97, "refractive_index_at_589_nm_by_polarisation": {"at 41° from c": 1.85, "at 43° from a": 1.92, "along b": 2.14}, "birefringence_at_long_wavelengths": 0.251, "birefringence_at_589_nm": 0.287, "abbe_number": 29, "onset_of_direct_absorption_at_1_per_μm_eV": 5.12, "onset_above_band_gap_eV": 0.15, "onset_of_direct_absorption_at_10_per_μm_eV": 5.16, "direct_absorption_at_589_nm_per_μm": 0, "efficiency_of_an_ideal_solar_cell_0.5_μm_thick_by_direct_absorption_percent": 0.0}, "ground_state": {"method": "r²SCAN+rVV10", "program": "dft", "energy_above_hull_meV_per_atom": 33, "magnetic_order": "none"}, "notes_on_the_results": {"notes": ["Every transition is moved up by 0.94 eV, which makes the least direct gap 5.12 eV, as in HSE06. The band gap in HSE06 is 4.96 eV, and without phonons nothing is absorbed between the two.", "The transition across r²SCAN+rVV10's least direct gap, at a point near k = (0.03, 0.47, −0.5), is weak: its Kane energy 2|p|²/m is 0.72 eV, as a mean over polarisations. The first transition at that point whose mean Kane energy is 1 eV or more lies 0.05 eV higher. But absorption is strong just above that gap, so the transition across the least direct gap doesn't describe the edge.", "The polarisations' onsets lie close together: their spread, from where one reaches 1 per μm to where all do, is 0.02 eV.", "Up to 12 eV, the mean ε₂, smoothed by 0.1 eV, has peaks of 5.1 at 5.4 eV, 4.5 at 7.0 eV, 3.9 at 9.5 eV and 3.5 at 10.7 eV.", "The onsets share the error of HSE06's gap. In our tests on crystals other than halides to which it gave 4 to 6 eV, HSE06 missed 14 measured band gaps by 0.4 eV on average, nearly always too narrow, and 28 edges of absorption by as much, either way.", "The remaining notes are on the crystal's structure and ground state.", "The crystal lies 33 meV per atom above another structure of this formula, a measured one (COD 9007637) in space group Pnma."]}, "run_times": {"this_property": ["HSE06 single point with band energies (12 atoms, 36 k-points, bands at 7 k-points): 23 s on 16 vCPUs (AMD EPYC).", "r²SCAN+rVV10 single point with independent-particle optics, 2 runs (12 atoms, 96 k-points): 23 s (1 k-point for the optics, 22 empty bands) and 4.6 min (37 empty bands, k·p interpolation between the k-points) on 4 vCPUs (AMD EPYC).", "Together these used 26 vCPU-minutes."]}}